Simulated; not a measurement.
{"formula": "HfMn6Sn6", "space_group": "P6/mmm", "property": "dilute substitutional solute", "of": {"solute": "Nb"}, "method": {"name": "r²SCAN supercell, relaxed in a fixed cell and corrected for its strain", "program": "dft", "known_error": "In pure non-magnetic metals, plain r²SCAN missed 22 measured heats of solution by 0.13 eV on average and up to 0.5, 32 changes of volume by 0.6 Å³ and up to 3.8, with transition metals' the worst, and 18 bindings with a vacancy by 0.07 eV and up to 0.2, and all three heats at saturation were 0.3 to 0.7 eV too high; no compound was checked; no magnet was checked in this functional."}, "notes": ["One atom of Nb took the place of one of Mn or Hf or Sn in an antiferromagnetic supercell of 78 atoms that repeats every 9.6 Å, and the atoms were relaxed in the fixed cell. Each of five unlike sites was calculated.", "An element's sites are numbered in the order in which the structure lists them.", "The values leave out spin–orbit coupling.", "The remaining notes are on the crystal's structure and ground state.", "r²SCAN can give a metal moments that are too large, or that the real one lacks, and can choose the wrong order.", "r²SCAN's large moments on Mn made several metals' volumes over 5% too large in our tests."], "structure": {"cell": {"a": 5.544, "c": 9.123}, "sites": [["Hf", "1a", 0, 0, 0], ["Mn", "6i", 0.5, 0, 0.2449], ["Sn", "2c", "1/3", "2/3", 0], ["Sn", "2d", "1/3", "2/3", 0.5], ["Sn", "2e", 0, 0, 0.3279]], "relaxed_in": "r²SCAN", "starting_structure": "a calculated one from the Materials Project"}, "values": {"replaces": "Mn", "heat_of_solution_from_its_element_eV": -0.23, "chemical_potential_of_the_replaced_atom_for_that_heat_from_its_element_eV": -0.1, "heat_of_solution_at_saturation_eV": 0.16, "change_of_volume_Å3_per_solute_atom": 5.9, "solute_moment_μB": 0.4}, "ground_state": {"method": "r²SCAN", "program": "dft", "energy_above_hull_meV_per_atom": 13, "magnetic_order": "antiferromagnetic"}, "notes_on_the_results": {"notes": ["Its heat of solution on Mn is −0.23 eV, counted from bcc Nb (space group Im-3m), so dissolving it gives off heat. That is for the growth of the host that favours the solute most, with a chemical potential, counted from the element at 0 K, of −0.10 eV for Mn, in equilibrium with elemental Sn and solid Mn₃Sn₂ from the Materials Project. The heat would be 0.08 eV on Hf, 0.53 eV on Sn2, 0.53 eV on Sn3 and 0.79 eV on Sn1, in the growth that favours each. At saturation the heat on Mn is 0.16 eV, with chemical potentials, counted from the elements at 0 K, of −0.39 eV for Nb and −0.10 eV for Mn, in equilibrium with solid HfSn₂ from the Materials Project, solid Mn₃Sn₂ from the Materials Project and solid HfNb₆Sn₆ (structure by analogy). That heat depends on how stable solid HfNb₆Sn₆ really is, for which only a predicted structure was used. The higher the heat at saturation, the less dissolves.", "With the Nb on Mn, relaxing moves the nearest atoms: 6 Sn by 0.04 Å outwards on average; 4 Mn by under 0.01 Å. The Nb stays on the site, and as nearest neighbours has 4 Mn at 2.78 Å and 6 Sn at 2.81 to 2.91 Å. By the cell's stress and the host's bulk modulus, each atom of Nb would swell the crystal by 5.9 Å³, or 32% of a mean atom's volume. The Nb has a moment of 0.40 μB. A real solute's may fluctuate or be screened, which this calculation can't show, and its size and heat depend on it. The cell has a net moment of 3.76 μB, along the solute's.", "On Hf the Nb would change the volume by −5.2 Å³, has next to no moment, and has 8 Sn at 2.92 to 3.17 Å and 12 Mn at 3.57 Å. On Sn2 it would change the volume by −4.7 Å³, has a moment of 1.08 μB, and has 6 Mn at 2.83 Å and 3 Sn at 3.08 Å. On Sn3 it would change the volume by −5.2 Å³, has a moment of 0.71 μB, and has 1 Hf at 2.85 Å, 6 Mn at 2.92 Å and 7 Sn at 2.93 to 3.34 Å. On Sn1 it would change the volume by −1.2 Å³, has next to no moment, and has 6 Mn at 2.76 Å, 3 Sn at 3.00 Å and 3 Hf at 3.20 Å.", "No site between the atoms was calculated. Each cell was relaxed again after the Nb had been pushed 0.3 Å off its place, so that no symmetry could hold it. That gained no more than 0.02 eV. A lower form may still have been missed. Zero-point motion and the entropy of vibrations are left out."]}, "run_times": {"this_property": ["Choice of a supercell: 1 s on 16 vCPUs (AMD EPYC).", "r²SCAN single point, 18 runs (spin-polarised): from 50 s (26 atoms, 432 k-points) to 12 min (78 atoms, 144 k-points) on 16 vCPUs (AMD EPYC), summing to 58 min.", "r²SCAN relaxation in a fixed cell, 15 runs (78 atoms, 18 k-points, spin-polarised): from 1.7 min (5 steps) to 7.8 min (6 steps) on 16 vCPUs (AMD EPYC), summing to 58 min.", "Together these used 31 vCPU-hours.", "Its runs, timed or not, include those on the perfect crystal, but not any shared ones behind its elements' energies and its competing phases."]}}